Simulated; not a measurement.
{"formula": "Fe3N2", "space_group": "Pbcm", "property": "altermagnetism and spin splitting", "method": {"name": "r²SCAN", "program": "dft", "known_error": "Its classing of a given order agreed with a second analysis for all 137 antiferromagnets in our tests, so it is as sure as the calculated order and structure."}, "notes": ["These values belong to the calculated collinear order, which may well not be the real one, and another order would have others.", "The remaining notes are on the crystal's structure and ground state.", "r²SCAN can give a metal moments that are too large, or that the real one lacks, and can choose the wrong order."], "structure": {"cell": {"a": 3.086, "b": 5.709, "c": 12.033}, "sites": [["Fe", "4d", 0.2466, 0.0789, 0.25], ["Fe", "8e", 0.2198, 0.1035, 0.5809], ["N", "4c", 0.745, 0.25, 0], ["N", "4d", 0.2666, 0.4069, 0.25]], "relaxed_in": "r²SCAN", "starting_structure": "a calculated one from the Open Quantum Materials Database"}, "values": {"is_altermagnet": false, "largest_spin_moment_within_a_sphere_μB": 2.94, "best_other_order_less_best_altermagnet_meV_per_magnetic_atom": -112}, "ground_state": {"method": "r²SCAN", "program": "dft", "energy_above_hull_meV_per_atom": 155, "magnetic_order": "antiferromagnetic"}, "notes_on_the_results": {"notes": ["In the calculated order, spins are opposed in all of the Fe2–Fe2 pairs at 2.57 Å and in all at 2.65 Å. An element's sites are numbered as they come in the structure. The real crystal's pattern can be another.", "It isn't an altermagnet, since a translation takes one spin's atoms to the other's, which makes the two spins' bands the same at every k-point. Of the orders that were searched, the best altermagnet lies 112 meV per Fe higher. That compares the best order of each sort on the structure and k-points of the search's rougher runs, and so leaves out what each gains by relaxing.", "The remaining notes are on the crystal's structure and ground state.", "The crystal's relaxation began in space group Pnma with 20 atoms in the primitive cell, and didn't keep that symmetry."]}}